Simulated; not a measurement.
{"formula": "Mn3WO6", "space_group": "R-3", "property": "surface energy and band edges", "of": {"face": "(1 0 -1 1)", "terminations": ["MnO2, with W at 0.42 Å beneath it as cut", "O, with Mn at 0.26 Å, O at 0.53 Å and O at 1.25 Å beneath it as cut"]}, "method": {"name": "r²SCAN+U (U = 1.7 eV on Mn and 3 eV on W) on a slab", "program": "dft"}, "notes": ["The cut breaks 15.6 Mn–O (2.08 to 2.33 Å) and 2.6 W–O (1.92 Å) bonds per nm², for the two new faces together.", "The slab's two sides differ, so its energy and stress are their means, and any pair of numbers is in the order of the terminations.", "With a U, the d or f electrons at a face may have several states, and no other was sought.", "The slab is bare and stoichiometric. A learned potential (PET-OMat) chose its cut.", "The values leave out spin–orbit coupling.", "The remaining notes are on the crystal's structure and ground state.", "In our tests on oxides of divalent Mn or Ni, the gap in r²SCAN with a U was mostly too narrow, by up to 1.8 eV.", "r²SCAN+U can choose the wrong magnetic order, or give one to a crystal that really has none."], "caution": "Some of these results are doubtful; see the notes after them.", "structure": {"cell": {"a": 8.89, "c": 10.475}, "sites": [["Mn", "18f", 0.039, 0.2684, 0.2103], ["W", "3a", 0, 0, 0], ["W", "3b", 0, 0, 0.5], ["O", "18f", 0.0194, 0.1817, 0.8893], ["O", "18f", 0.0257, 0.1929, 0.3996]], "relaxed_in": "r²SCAN+U (U = 1.7 eV on Mn and 3 eV on W)", "starting_structure": "a measured one from the Crystallography Open Database", "slab": {"atoms": 60, "thickness_A": 18.6, "surface_cell": {"a": 6.2, "b": 6.21, "gamma": 91.5}}}, "values": {"mean_surface_energy_J_per_m2": null, "ionisation_energy_eV": null, "electron_affinity_eV": null}, "ground_state": {"method": "r²SCAN+U", "program": "dft", "energy_above_hull_meV_per_atom": 14, "magnetic_order": "ferrimagnetic", "kind_of_order_is_decided_in_this_method": false}, "notes_on_the_results": {"notes": ["As cut, the slab has an electric field inside, from a polar cut or from charge that passes between its sides, and it wasn't relaxed. Another termination of this face needn't have one. Such a field tilts a slab's levels, and makes its energy depend on its thickness. So its figures are unreliable, and none is given as a value.", "The remaining notes are on the crystal's structure and ground state.", "The magnetic order is undecided, since the lowest states are too close to rank with confidence.", "The gap depends on the order: in r²SCAN+U and on the same k-points, another state, with opposed spins and no net moment, has a gap that is 0.32 eV wider."], "on_the_method": {"known_error": "None applies, since it gives no value."}}, "run_times": {"this_property": ["The learned potential PET-OMat, first guess at the structure, which DFT may not use (20 atoms): 9 s on 4 vCPUs (Intel Xeon).", "The learned potential PET-OMat, screening and relaxations of candidate slabs, 5 runs: from 93 s (at most 96 atoms, 1 face) to 8.9 min (at most 200 atoms, 5 faces) on 16 vCPUs, summing to 22 min.", "r²SCAN+U relaxation in a fixed cell, 4 runs (6 k-points, spin-polarised, cell with vacuum): from 47 s (60 atoms, 8 steps) to 2.2 min (100 atoms, 8 steps) on 16 vCPUs (AMD EPYC), summing to 6.2 min.", "r²SCAN+U single point, 9 runs (spin-polarised): from 15 s (20 atoms, 4×4×4 k-mesh) to 2.9 min (60 atoms, 16 k-points, cell with vacuum) on 16 vCPUs (AMD EPYC), summing to 14 min.", "r²SCAN+U single point, 3 runs (spin-polarised): from 19 s (20 atoms, 72 k-points) to 2.2 min (60 atoms, 12 k-points, cell with vacuum) on 4 vCPUs, summing to 3.3 min.", "r²SCAN+U single point, 2 runs (60 atoms, 81 k-points, spin-polarised, cell with vacuum): 7.0 to 10 min each on 32 vCPUs.", "r²SCAN+U single point with band energies, 3 runs (spin-polarised): from 9 s (20 atoms, 36 k-points, bands at 1 k-point) to 4.5 min (100 atoms, 12 k-points, bands at 20 k-points, cell with vacuum) on 16 vCPUs (AMD EPYC), summing to 8.2 min.", "HSE06 single point with band energies (20 atoms, 36 k-points, bands at 5 k-points, spin-polarised): 57 s on 16 vCPUs (AMD EPYC).", "HSE06 single point, 3 runs (60 atoms, 4 k-points, spin-polarised, cell with vacuum): 2.4 to 4.2 min each on 16 vCPUs (AMD EPYC), summing to 9.5 min.", "r²SCAN+U single point, 6 runs (spin-polarised): from 14 s (20 atoms, 63 k-points) to 5.6 min (100 atoms, 16 k-points, cell with vacuum) on 16 vCPUs (AMD EPYC), summing to 12 min.", "r²SCAN+U relaxation in a fixed cell, 2 runs (spin-polarised, cell with vacuum): 62 s (60 atoms, 4 k-points, 8 steps) and 6.7 min (100 atoms, 9 k-points, 9 steps) on 16 vCPUs (AMD EPYC).", "r²SCAN+U single point with band energies (100 atoms, 16 k-points, bands at 20 k-points, spin-polarised, cell with vacuum): 9.2 min on 16 vCPUs (AMD EPYC).", "Together these used 34 vCPU-hours.", "These runs were for 5 cuts of its faces together."]}}